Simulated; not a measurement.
{"what": "The least recoil energy that knocks O off a surface, as in sputtering and in the ion step of plasma atomic layer etching", "surface": "Ru(0001), with a quarter layer of O in hcp hollows (2×2)", "kick": "It's given to the O atom, along the outward normal.", "series": "Other records change the material, its ending, the modifier, its coverage, the kicked atoms or the angle.", "method": "Born–Oppenheimer molecular dynamics in plane-wave PAW DFT, with r²SCAN in VASP, a cutoff of 400 eV and no dipole correction. It has a shifted 2×2 mesh, Gaussian smearing of 0.2 eV, whose free energy it follows, and the PAW files O and Ru.", "search": "The kicked atoms are given one common velocity, and the rest start still, at 0 K. Velocity Verlet moves them on VASP's forces, with no thermostat and a time step that keeps each move under about 0.1 Å. As bonds stretch, the electrons are solved again from spin-polarised starts, and a lower state is taken. A trial near the threshold then goes back to about where that state became the lower. The energy that it still gains is added to the outward motion of the kicked atoms and their ligands. A trial ends once the leading atom has turned back, or has come clear, with whatever it carries, by 2.5 Å more than the covalent radii's sum and at least 4 Å, or by 0.8 Å less once it's over the whole slab and pulled by under 0.2 eV/Å. One that does neither in 1.6 ps or 700 steps, or that nears the slab's next image, counts as not leaving. One that is clear counts as leaving if it has energy to spare. That is its kinetic energy along the normal, less the binding that remains and the numerical drift of the total energy, of which a hot molecule, or one with atoms that weren't kicked, is charged only its rise's share. The binding comes from the slab and the fragment calculated apart, each neutral and as it stands. Kicks are tried until one that takes it off and one that doesn't lie within 6%. That assumes that a stronger kick never does less, which can fail where the atom runs into others or can take them with it. Where that seemed likely, a weaker kick was tried too.", "limits": "This is one site and one direction, and counts only the first flight. What leaves is taken to be neutral, and the electrons stay in their lowest state that was found. Their total spin is free to change, which a real flight may be too quick for, and would then cost more. There are no vibrations, which would spread the threshold, and no spin–orbit coupling, which would lower it for a heavy open-shell atom. It isn't the ion energy at which sputtering begins, since an ion passes on only part of its energy, and that has to be turned outwards.", "check_against_measurements": "Three thresholds in r²SCAN were checked against electron-beam damage. A threshold's largest part is the energy to free an atom, which was checked by 24 elements' cohesive energies, without zero-point or spin–orbit terms. In r²SCAN those are a mean of 0.36 eV (6%) off, and the differences between elements 0.51 eV (25%), of which 94% have the right sign. The three thresholds meet the marks that were set beforehand, but those differences miss theirs, of 20%, so a comparison between elemental solids is rough. Its bonds to other elements weren't checked.", "slab": "Ru₆₄O₄, over 101 Å². The slab was cut from the bulk crystal, with 4 atomic layers. The lowest 2 are held at the bulk's places. Its lattice is r²SCAN+rVV10's, from our DFT code. Its free atoms were relaxed in r²SCAN in VASP, to a largest force of 0.04 eV/Å.", "threshold_in_r²SCAN": {"eV": 6.13, "between_eV": [5.992, 6.322], "found": "where the spare energy vanishes, by interpolation", "the_O_leaves_just_above_it_as": "O", "ratio_to_the_frozen_removal_energy": 1.03}, "the_kicked_atoms": {"about": "In r²SCAN, before the kick. Bonds are judged by distance, up to 1.25 times the covalent radii's sum, but none is counted between a compound's cations, and only one for an H on a non-metal. Bader's charges scatter by about 0.1 e between like atoms.", "kicked_mass_Da": 16.0, "depth_of_the_O_under_the_highest_atom_Å": 0.0, "bonds_to_the_rest_Å": {"O–Ru": [2.0, 2.0, 2.01]}, "Bader_charges_e": {"the_kicked_O": -0.87, "mean_of_the_atoms_that_hold_it": {"Ru": 0.22}}}, "frozen_removal_energy": {"about": "The energy to take the kicked atoms far away with every atom frozen, theirs and the slab's, as single points on the r²SCAN structure. The slab and the free atoms are each neutral, and each the lowest that a few starting spins led to. The other methods start from r²SCAN's electronic states, and only rVV10 has long-range dispersion. Nothing relaxes, so it's more than a desorption energy.", "eV": {"r²SCAN": 5.98, "r²SCAN+rVV10": 6.09, "PBEsol": 6.68, "RPBE": 5.53}, "the_methods": "agree that it costs energy", "spread_eV": 1.15, "spread_%_of_r²SCAN's": 19.2, "moments_in_r²SCAN_μB": {"free O": 2, "the slab that is left": 0.06}}, "trials_in_r²SCAN": [{"kick_eV": 5.992, "outcome": "O comes clear, but would fall back", "after_fs": 121, "steps_calculated": 54, "highest_rise_Å": 2.69, "kinetic_energy_along_the_normal_eV": 0.0, "binding_that_remains_eV": 0.16, "spare_eV": -0.14, "drift_of_the_total_energy_%_of_the_kick": -0.3}, {"kick_eV": 6.322, "outcome": "O leaves", "after_fs": 64, "steps_calculated": 36, "highest_rise_Å": 2.64, "kinetic_energy_along_the_normal_eV": 0.47, "binding_that_remains_eV": 0.2, "spare_eV": 0.19, "drift_of_the_total_energy_%_of_the_kick": 1.2}, {"kick_eV": 8.669, "outcome": "O leaves", "after_fs": 36, "steps_calculated": 29, "highest_rise_Å": 2.58, "kinetic_energy_along_the_normal_eV": 2.86, "binding_that_remains_eV": 0.21, "spare_eV": 2.59, "drift_of_the_total_energy_%_of_the_kick": 0.7}], "the_slowest_flight_that_left": {"about": "In r²SCAN, after the kick of 6.322 eV. The rise, the kinetic energy and the pull are along the normal, for the centre of mass of the kicked atoms with any ligands that hung on them, less any that have broken away. Their moment is that within the PAW spheres, which hold only part of it.", "columns": ["fs", "rise_Å", "kinetic_energy_eV", "the_cell's_potential_energy_eV", "pull_back_eV_per_Å", "moment_μB"], "rows": [[6.41, 0.53, 4.88, 1.45, 4.36, 0.0], [14.41, 1.06, 2.47, 3.81, 4.35, 0.0], [26.23, 1.58, 1.14, 5.03, 1.39, 1.19], [39.73, 2.02, 0.7, 5.47, 0.64, 1.34], [60.73, 2.57, 0.48, 5.74, 0.24, 1.44]], "hardest_pull_eV_per_Å": 4.71, "at_a_rise_of_Å": 0.89, "as_O_comes_clear": {"angle_from_the_normal_deg": 2, "kinetic_energy_of_its_sideways_motion_eV": 0.0, "kinetic_energy_of_the_slab_eV": 0.17, "largest_move_of_an_atom_of_the_slab_Å": 0.14}}, "least_energy_of_a_particle_that_could_give_the_kick": {"about": "By the kinematics of one elastic head-on collision, from the r²SCAN threshold. They hold only for one direct hit from behind the atom, as by an electron that has crossed a thin foil, and aren't thresholds for a plasma's ions.", "an_ion_eV": {"He": 9.58, "Ne": 6.21, "Ar": 7.51, "Kr": 11.4, "Xe": 15.8}, "an_electron_keV": 42.9}, "tests_of_the_method": {"The frozen removal energy in r²SCAN on a shifted 3×3 mesh": {"eV": 5.99, "difference_eV": 0.01, "difference_%": 0.1}}, "structure": {"about": "In Å, with atoms counted from 0.", "cell": [[10.788, 0.0, 0.0], [-5.394, 9.343, 0.0], [0.0, 0.0, 21.5]], "symbols": ["Ru", "Ru", "Ru", "Ru", "Ru", "Ru", "Ru", "Ru", "Ru", "Ru", "Ru", "Ru", "Ru", "Ru", "Ru", "Ru", "Ru", "Ru", "Ru", "Ru", "Ru", "Ru", "Ru", "Ru", "Ru", "Ru", "Ru", "Ru", "Ru", "Ru", "Ru", "Ru", "Ru", "Ru", "Ru", "Ru", "Ru", "Ru", "Ru", "Ru", "Ru", "Ru", "Ru", "Ru", "Ru", "Ru", "Ru", "Ru", "Ru", "Ru", "Ru", "Ru", "Ru", "Ru", "Ru", "Ru", "Ru", "Ru", "Ru", "Ru", "Ru", "Ru", "Ru", "Ru", "O", "O", "O", "O"], "positions": [[0.0, 1.557, 2.0], [-1.348, 3.893, 2.0], [-2.697, 6.228, 2.0], [-4.045, 8.564, 2.0], [2.697, 1.557, 2.0], [1.348, 3.893, 2.0], [0.0, 6.228, 2.0], [-1.348, 8.564, 2.0], [5.394, 1.557, 2.0], [4.045, 3.893, 2.0], [2.697, 6.228, 2.0], [1.348, 8.564, 2.0], [8.091, 1.557, 2.0], [6.743, 3.893, 2.0], [5.394, 6.228, 2.0], [4.045, 8.564, 2.0], [1.348, 0.779, 4.126], [0.0, 3.114, 4.126], [-1.348, 5.45, 4.126], [-2.697, 7.786, 4.126], [4.045, 0.779, 4.126], [2.697, 3.114, 4.126], [1.348, 5.45, 4.126], [0.0, 7.786, 4.126], [6.743, 0.779, 4.126], [5.394, 3.114, 4.126], [4.045, 5.45, 4.126], [2.697, 7.786, 4.126], [9.44, 0.779, 4.126], [8.091, 3.114, 4.126], [6.743, 5.45, 4.126], [5.394, 7.786, 4.126], [0.005, 1.555, 6.218], [-1.323, 3.903, 6.282], [-2.692, 6.226, 6.218], [-4.02, 8.574, 6.283], [2.699, 1.53, 6.282], [1.318, 3.908, 6.279], [0.002, 6.202, 6.282], [-1.379, 8.579, 6.279], [5.399, 1.555, 6.218], [4.071, 3.903, 6.282], [2.702, 6.226, 6.218], [1.374, 8.574, 6.282], [8.093, 1.53, 6.282], [6.712, 3.908, 6.279], [5.396, 6.201, 6.282], [4.015, 8.579, 6.279], [1.43, 0.732, 8.375], [-0.006, 3.208, 8.375], [-1.267, 5.403, 8.375], [-2.703, 7.879, 8.375], [3.96, 0.736, 8.374], [2.691, 3.119, 8.278], [1.263, 5.407, 8.374], [-0.006, 7.79, 8.278], [6.824, 0.732, 8.375], [5.388, 3.208, 8.375], [4.127, 5.403, 8.375], [2.691, 7.88, 8.375], [9.354, 0.736, 8.374], [8.085, 3.119, 8.278], [6.657, 5.408, 8.374], [5.388, 7.79, 8.278], [-0.002, 1.558, 9.512], [-2.698, 6.229, 9.512], [5.392, 1.558, 9.512], [2.695, 6.229, 9.512]], "held_atoms": [0, 1, 2, 3, 4, 5, 6, 7, 8, 9, 10, 11, 12, 13, 14, 15, 16, 17, 18, 19, 20, 21, 22, 23, 24, 25, 26, 27, 28, 29, 30, 31], "kicked_atoms": [64], "direction_of_the_kick": [0, 0, 1], "moves_of_over_0.2_Å_by_the_end_of_the_trial_at_6.322_eV": {"O 64": [-0.03, -0.02, 2.64]}}, "run_times": ["r²SCAN relaxation in VASP (68 atoms): 1,602 s on 32 vCPUs (AMD EPYC).", "single point in VASP (r²SCAN), 7 runs (67 to 68 atoms): 362 to 1,428 s each on 32 vCPUs (AMD EPYC).", "single points of a free atom or molecule in VASP, in several spin states (r²SCAN) (1 atoms): 37 s on 16 vCPUs (AMD EPYC).", "a leg of a r²SCAN trajectory in VASP, 12 runs (68 atoms): 4,773 to 8,504 s each on 32 vCPUs (AMD EPYC, Intel Xeon).", "single points in VASP (r²SCAN, r²SCAN+rVV10, PBEsol, RPBE), 2 runs (67 to 68 atoms): 617 to 988 s each on 32 vCPUs (AMD EPYC).", "single points of a free atom or molecule in VASP, in several spin states (r²SCAN, r²SCAN+rVV10, PBEsol, RPBE) (1 atoms): 45 s on 16 vCPUs (AMD EPYC).", "r²SCAN single point in VASP, with Bader's charges by critic2 (68 atoms): 306 s on 32 vCPUs (AMD EPYC)."]}